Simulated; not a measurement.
{"formula": "SrMg2Si2", "space_group": "I4/mmm", "property": "Bader charges", "method": {"name": "r²SCAN, with Bader's analysis of the density", "program": "our DFT code", "known_error": "In our tests on over 100 crystals, our DFT code's and VASP's mean charges of an element differed by 0.01 e in the median, and by about 0.3 e at most, in perchlorates, where our DFT code's match a calculation with all the electrons."}, "notes": ["A Bader charge is not an oxidation state: in a salt it's usually smaller, and in an alloy it also counts how the atoms share the space.", "Our own script averages the atoms' charges, and gives any maximum of the density on a bond between two like atoms of a non-metal or metalloid to those atoms.", "Electrons between the atoms, as in an electride, count as an atom's unless the density has a maximum there."], "structure": {"cell": {"a": 4.496, "c": 11.154}, "sites": [["Sr", "2a", 0, 0, 0], ["Mg", "4d", 0, 0.5, 0.25], ["Si", "4e", 0, 0, 0.3905]], "relaxed_in": "r²SCAN", "starting_structure": "a calculated one from the Open Quantum Materials Database"}, "values": {"mean_charges_e": {"Sr": 1.37, "Mg": 1.51, "Si": -2.19}, "mean_basin_volumes_Å3": {"Sr": 20.2, "Mg": 7.1, "Si": 39.1}}, "ground_state": {"method": "r²SCAN", "program": "our DFT code", "energy_above_hull_meV_per_atom": 0, "magnetic_order": "none"}, "run_times": {"this_property": ["Our DFT code, r²SCAN single point with Bader charges (5 atoms, 864 k-points): 10 s on 4 vCPUs (AMD EPYC)."]}}